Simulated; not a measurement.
{"formula": "GaP", "space_group": "F-43m", "property": "the band gap in LAK, TASK, mTASK or HLE17, semilocal stand-ins for a hybrid", "method": {"name": "a meta-GGA made for gaps, starting from the crystal as relaxed in r²SCAN", "program": "VASP 6.6.1", "settings": {"functional": "LAK"}, "run_in": "LAK", "in_general": "Each meta-GGA is self-consistent on the ground state's structure and magnetic order, without spin–orbit coupling. In our tests against measured gaps, mean errors for s–p semiconductors and wide-gap insulators were: TASK +0.1 and −0.5 eV, mTASK +0.4 and +0.5, LAK −0.2 and −2.4, HLE17 −0.3 and −1.7, and r²SCAN −0.6 and −2.5. All were low for oxides with empty d shells, and TASK averaged −0.7 in oxides and fluorides. VASP gives the levels, and our own scripts find the band edges. Any check in GPAW calls Libxc through a wrapper of our own for LAK and HLE17, and makes some of its PAW files afresh."}, "values": {"band_gap_in_LAK_in_eV": 2.25, "excess_of_the_least_direct_gap_over_the_band_gap_in_LAK_in_eV": 0.67}, "structure": {"cell": {"a": 5.451}, "sites": [["Ga", "4a", 0, 0, 0], ["P", "4c", 0.25, 0.25, 0.25]], "relaxed_in": "r²SCAN", "starting_structure": "a measured one from the Crystallography Open Database"}, "notes_on_the_results": {"notes": ["Band gap in LAK, by VASP, on the structure that r²SCAN gave: 2.25 eV, indirect, from Γ to a point near k = (0.85, 0, 0). The least direct gap is 2.91 eV, at Γ. Here k is in the reciprocal axes of the conventional cell.", "Band gap in r²SCAN itself, by our DFT code in the ground state: 1.84 eV, indirect, from Γ to a point near k = (0.85, 0, 0)."]}, "run_times": {"this_calculation": ["VASP, LAK ground state and band-edge search (2 atoms, 6×6×6 k-mesh): 1.8 min on 16 vCPUs (AMD EPYC)."]}}